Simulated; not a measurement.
{"formula": "TlMn(PO4)2", "space_group": "R-3", "property": "magnetic ground state among collinear orders", "method": {"name": "r²SCAN+U (U = 1.7 eV on Mn)", "program": "dft", "known_error": "On oxides and halides with a U in our tests, it told rightly whether a magnet has a net moment or is an antiferromagnet in 158 of 184, missed measured ordered moments by 0.3 μB on average, and gave an order to 10 of 11 that really have none. Its competing phases and elements may have used any of our builds. Put on one zero, their energies agreed within 0.13 meV per atom in nine of ten, but about one magnetic run in fifty ended in another state."}, "notes": ["The moments are spins alone, and a site's is that within a sphere whose radius is about 0.4 of its atom's shortest bond.", "A label such as O1 counts that element's sites, in the structure's order.", "The values with spin–orbit coupling rest on a further run, with no atom moved and the spins started along c. All the others leave it out.", "Moments that are too large can reverse the polarisation's sign, as they do in iron."], "caution": "Some of these results are doubtful; see the notes after them.", "structure": {"cell": {"a": 4.669, "c": 22.521}, "sites": [["Tl", "3a", 0, 0, 0], ["Mn", "3b", 0, 0, 0.5], ["P", "6c", 0, 0, 0.2373], ["O", "6c", 0, 0, 0.306], ["O", "18f", 0.0059, 0.3685, 0.8833]], "relaxed_in": "r²SCAN+U (U = 1.7 eV on Mn)", "starting_structure": "a calculated one from the Alexandria database"}, "values": {"magnetic_order": "ferromagnetic", "kind_of_order_is_decided_in_this_method": false, "net_moment_μB_per_formula_unit": 2.66, "magnetisation_T": 0.22, "site_moments_μB": {"Tl": -0.08, "Mn": 2.59, "O1": -0.08}, "spin_polarisation_at_fermi_level_percent": -52, "with_spin_orbit": {"sizes_of_spin_moments_μB": {"Mn": 2.59}, "net_spin_moment_μB_per_formula_unit": 2.75}, "without_it_on_the_same_k_points": {"sizes_of_spin_moments_μB": {"Mn": 2.59}, "net_spin_moment_μB_per_formula_unit": 2.75}, "list_of_orders": [{"order": "parallel spins", "energy_meV_per_magnetic_atom": 0}, {"order": "spins opposed in none of the Mn–Mn pairs at 4.67 Å and all at 7.98 Å", "energy_meV_per_magnetic_atom": 3.8}, {"order": "spins opposed in 2/3 of the Mn–Mn pairs at 4.67 Å and 1/3 at 7.98 Å", "energy_meV_per_magnetic_atom": 4.5}, {"order": "spins opposed in 2/3 of the Mn–Mn pairs at 4.67 Å and 2/3 at 7.98 Å", "energy_meV_per_magnetic_atom": 4.7}]}, "ground_state": {"method": "r²SCAN+U", "program": "dft", "energy_above_hull_meV_per_atom": 96}, "notes_on_the_results": {"notes": ["By their coarse meshes of k-points, the list's energies can be several meV off.", "The polarisation is averaged over about 0.1 eV, and is negative since it favours the minority spin.", "The magnetic order is undecided, since the lowest states are too close to rank with confidence. One of them has opposed spins and no net moment, and the values are for another.", "This is the lowest state found from 13 collinear starts. The list's distances and energies, per Mn, are from rougher runs with fewer k-points, on the structure relaxed from parallel spins. The list leaves out the state without moments, which lies at +2910.", "The electrons with a U may settle in several states, and this is the lowest that a search found in this cell.", "The ground state's Fermi level lies about 0.4 eV below a gap of about 1.5 eV, with 1 hole between them for every 12 atoms. It isn't a half-metal: the minority spin has a gap of 2.52 eV, but the Fermi level lies 0.10 eV below it.", "The crystal comes out as a metal with its U, which suits insulators: a U favours moments, and an order of charges or orbitals that would open a gap can be missed."]}}